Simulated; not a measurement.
{"formula": "Li8CoO6", "space_group": "P6_3cm", "property": "spontaneous polarisation and its reversal", "method": {"name": "r²SCAN+U (U = 2.3 eV on Co), with a search for a non-polar structure from which the Berry phase could be followed, at 0 K", "program": "The DFT code, with our own scripts for that search", "known_error": "The error of these figures isn't known, since our tests against measurement counted no such run."}, "notes": ["The search went on to far references, which take a large shear, or a shift of over 1.2 Å for some atom or 0.56 Å as a root mean square.", "Of three far references that were found, DFT was given only the one that a learned potential, PET-OMat, chose after relaxing each itself. No value here is the potential's.", "References were sought only in the crystal's primitive cell. An antipolar order that needs a larger cell wasn't tried, and could lie far lower, even below the crystal.", "The remaining notes are on the crystal's structure and ground state.", "In our tests on oxides, the gap in r²SCAN with a U missed measured ones by 0.5 eV on average, and was about as often too wide as too narrow.", "r²SCAN+U can choose the wrong magnetic order, or give one to a crystal that really has none."], "caution": "Some of these results are doubtful; see the notes after them.", "structure": {"cell": {"a": 5.475, "c": 10.711}, "sites": [["Li", "4b", "1/3", "2/3", 0], ["Li", "6c", 0.3135, 0, 0.139], ["Li", "6c", 0.3912, 0, 0.7788], ["Co", "2a", 0, 0, 0.4106], ["O", "2a", 0, 0, 0.2395], ["O", "4b", "1/3", "2/3", 0.1902], ["O", "6c", 0.3123, 0, 0.9575]], "relaxed_in": "r²SCAN+U (U = 2.3 eV on Co)", "starting_structure": "a calculated one from the Materials Project"}, "values": {"spontaneous_polarisation_μC_per_cm2": null, "switching_barrier_upper_bound_meV_per_atom": null, "polar_well_depth_upper_bound_meV_per_atom": null, "ideal_switching_field_upper_bound_MV_per_cm": null}, "ground_state": {"method": "r²SCAN+U", "program": "dft", "energy_above_hull_meV_per_atom": 26, "magnetic_order": "ferromagnetic", "kind_of_order_is_decided_in_this_method": false}, "notes_on_the_results": {"notes": ["Those differ slightly, which adds to the error of any difference between the runs, and can by itself fail a check.", "No polarisation or barrier is given. The reference is a non-polar structure halfway to the reversed crystal, but it came out with no gap, or one under 0.15 eV, which in a magnet may be a failing of the calculation. Each atom is taken straight to a nearby place of its kind in the reversed copy, so routes on which a group turns far, and most on which layers slide, aren't tried.", "Relaxed with its symmetry held, the reference has space group P6_3/mcm, and came out 69.9 meV per atom above the crystal.", "With its own axes and origin, it has a = 5.584 Å and c = 10.306 Å, with Li at 4c (1/3, 2/3, 0.25), Li at 12k (0.3461, 0, 0.0651), Co at 2a (0, 0, 0.25), O at 2b (0, 0, 0), O at 4d (1/3, 2/3, 0) and O at 6g (0.316, 0, 0.25).", "This reference did relax, but we give no depth for the polar well where a calculation on its route failed or is in doubt.", "A far one, in space group C2/c, lies 197 meV per atom above the crystal. It gives no polarisation, since a point on the way to it came out with no gap, or one under 0.15 eV, which in a magnet may be a failing of the calculation."]}, "run_times": {"this_property": ["r²SCAN+U relaxation, 4 runs (30 atoms, spin-polarised): from 14 s (72 k-points, 2 steps) to 32 s (42 k-points, 13 steps) on 16 vCPUs (AMD EPYC), summing to 82 s.", "r²SCAN+U single point, 2 runs (30 atoms, spin-polarised): 16 s (405 k-points) and 21 s (147 k-points) on 16 vCPUs (AMD EPYC).", "The learned potential PET-OMat, screening of polarisation-switching paths (30 atoms, 3 paths): 26 s on 4 vCPUs (AMD EPYC).", "r²SCAN+U single point with band energies, 3 runs (30 atoms, 147 k-points, spin-polarised): from 20 s (bands at 11 k-points) to 35 s (bands at 119 k-points) on 16 vCPUs (AMD EPYC), summing to 79 s.", "r²SCAN+U single point with Berry-phase polarisation, 6 runs (30 atoms, 75 k-points, spin-polarised): 15 to 22 s each on 16 vCPUs (AMD EPYC), summing to 1.9 min.", "r²SCAN+U single point with Berry-phase polarisation (30 atoms, 75 k-points, spin-polarised): 99 s on 16 vCPUs (AMD EPYC).", "r²SCAN+U single point with Berry-phase polarisation, stopped by an error, 2 runs (30 atoms, 75 k-points, spin-polarised): 82 to 97 s each on 16 vCPUs (AMD EPYC).", "Together these used 2.7 vCPU-hours."]}}